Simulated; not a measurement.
{"formula": "SnGe3O8", "space_group": "Immm", "property": "point defect", "of": {"defect": "Cl on O's site", "site": ["O", "4j", 0.5, 0, 0.3107]}, "method": {"name": "HSE06 supercell at one k-point, with the atoms relaxed from where r²SCAN left them after a search in PBEsol, and corrected for its size, with r²SCAN's changes of energy in a larger supercell of 252 atoms", "program": "VASP 6.6.1, with our DFT code for the band gap and the permittivities, and pydefect 0.10.1 for the correction", "known_error": "Twenty donors' levels were 0.13 eV from measured ones on average, but the eight deeper than 0.1 eV were 0.3 off and the worst 1.2; those tests had no larger supercell and no relaxation in the hybrid."}, "notes": ["Only the nearest neighbours are listed, so longer bonds may be left out. An element's sites are numbered in the order in which the structure lists them.", "The remaining notes are on the crystal's structure and ground state.", "The gap of an oxide of Zn, Cd, In or tetravalent Sn in r²SCAN is often half the real one."], "caution": "Some of these results are doubtful; see the notes after them.", "structure": {"cell": {"a": 5.914, "b": 6.322, "c": 6.424}, "sites": [["Sn", "2a", 0, 0, 0], ["Ge", "2b", 0, 0.5, 0.5], ["Ge", "4f", 0.2527, 0.5, 0], ["O", "4i", 0, 0, 0.3144], ["O", "4j", 0.5, 0, 0.3107], ["O", "8n", 0.2667, 0.1998, 0]], "relaxed_in": "r²SCAN", "starting_structure": "an ordered model of a disordered alloy, made by putting other elements into a structure from the Materials Project or the Crystallography Open Database and relaxing it with the learned potential PET-OMat"}, "values": {"host_band_gap_eV": 3.3, "stable_charges": [1, 0], "further_charges_may_be_stable": true, "transition_levels": [{"charges": "+1/0", "above_valence_band_eV": 3.28, "below_conduction_band_eV": 0.02, "kind": "shallow donor"}]}, "ground_state": {"method": "r²SCAN", "program": "our DFT code", "energy_above_hull_meV_per_atom": 42, "magnetic_order": "none"}, "notes_on_the_results": {"notes": ["Charges from +1 to −1 were calculated, in a supercell of 96 atoms whose images lie 10.8 Å apart. There, at one mean-value k-point, away from Γ, VASP relaxed 25 defect structures with PBEsol, and then, with r²SCAN, the best at each charge that the defect held. A relaxation stops, often at its first step in the second functional, once it is predicted to gain under 4 meV more in the first or 8 meV in the second, and that gain is counted. One that runs out of steps may have up to 50 meV left. The size correction (after Kumagai and Oba) uses a static permittivity of 10.8 to 19.6 by axis. Each of three sites of O had its own search through the charges. The numbers here are for the site O2, on which the defect costs least in r²SCAN, to within 0.05 eV, at a charge of +1.", "VASP then relaxed the perfect cell and two of the defect's structures in HSE06, on the same lattice. The perfect cell's atoms hardly moved. The valence-band top is the perfect cell's highest level, moved by r²SCAN's step from its k-point to the true top. The gap of 3.30 eV is HSE06's by our DFT code on r²SCAN's structure, plus the 0.02 eV by which relaxing widened it at the cell's k-point. These values leave out spin–orbit coupling, which hardly changes the ground state's gap.", "With r²SCAN, VASP also relaxed the states that are stable or nearly so in a larger supercell, of 252 atoms whose images lie 14.1 Å apart, and corrected them likewise. That changed their energies by −0.03 eV at +1. HSE06 wasn't run in that cell, and its energies at those charges are given the same changes.", "As the Fermi level rises through the gap, the defect's charge goes from +1 to 0. (+1/0) is shallow: no deeper state of its electron was found, and a hydrogen-like model with a calculated band mass of 0.25 free-electron masses binds it by roughly 0.017 eV. No negative state was found to be stable in the gap.", "Counting from the valence-band top, the study from r²SCAN's energies, in HSE06's gap of 3.28 eV on r²SCAN's structure, has (+1/0) shallow, about 0.017 eV from the conduction-band bottom by a hydrogen-like model.", "At a charge of +1, it has 3 Ge at 2.24 to 2.29 Å and 3 O at 2.59 to 2.74 Å, where O had 3 Ge at 1.93 to 2.00 Å and 3 O at 2.42 to 2.74 Å.", "In HSE06 some of the charge is in a band at a charge of 0, so that state is left out.", "The defect's own relaxation in HSE06 gained 0.01 eV at +1.", "At a charge of −1 the extra electrons spread widely from each of the search's usual starting structures that settled in PBEsol, whose conduction band lies too low. So four distorted starting structures were relaxed again at a k-point where that band lies 0.73 eV higher. None gave a settled structure with those electrons localised in the gap. A DX centre isn't ruled out.", "The levels on the other sites are only for information, and are from r²SCAN's energies in the first supercell, counted from HSE06's valence-band top. On O1 it costs 1.15 eV more in mid-gap, and has (+1/0) shallow, about 0.017 eV from the conduction-band bottom by a hydrogen-like model. On O3 it costs 1.31 eV more in mid-gap, and has (+1/0) shallow, about 0.017 eV from the conduction-band bottom by a hydrogen-like model.", "These further numbers aren't settled. A state at a charge of 0 isn't counted, since some of the charge is in a band. If it is counted, then by HSE06's own states, at +1 and 0, (+1/0) lies 0.83 eV inside the conduction band. The energy of so spread an electron depends on the cell. At its one k-point, the perfect crystal's lowest empty level lies 1.05 eV above the conduction-band bottom, and the electron gains up to 0.14 eV by exchange with itself.", "A shallow level's depth isn't the hybrid's own, since the model takes its mass and permittivity from the study in r²SCAN. HSE06 often makes so wide a gap too narrow, by a few tenths of an eV or, in the widest, by over 2 eV, so levels may lie further from one edge or both than is given, and one just inside the true gap may be missed."]}, "run_times": {"this_property": ["Our DFT code, r²SCAN single point (12 atoms, 72 k-points): 5 s on 4 vCPUs (Intel Xeon 6975P-C).", "Our DFT code, HSE06 single point (12 atoms, 108 k-points): 17 s on 16 vCPUs (AMD EPYC).", "Our DFT code, r²SCAN single point with band energies (12 atoms, 192 k-points, bands at 4 k-points): 6 s on 4 vCPUs (AMD EPYC 9R45).", "Our DFT code, r²SCAN DFPT Γ-point phonons, permittivity and Born charges with their ground state (12 atoms, 5×5×5 k-mesh, further k-points of its own for the field's response): 95 s on 4 vCPUs (Intel Xeon 6975P-C).", "pydefect, finite-size charge corrections, 29 runs: 2 to 4 s each on 4 vCPUs (AMD EPYC), summing to 67 s.", "Its runs, timed or not, include those on the perfect crystal, and the semilocal search for the defect's structures."]}}